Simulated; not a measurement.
{"formula": "LiCdTeI", "space_group": "R3m", "property": "Bader charges", "method": {"name": "r²SCAN+rVV10, with Bader's analysis of the density", "program": "our DFT code", "known_error": "In our tests on over 100 crystals, our DFT code's and VASP's mean charges of an element differed by 0.01 e in the median, and by about 0.3 e at most, in perchlorates, where our DFT code's match a calculation with all the electrons."}, "notes": ["A Bader charge is not an oxidation state: in a salt it's usually smaller, and in an alloy it also counts how the atoms share the space.", "Our own script averages the atoms' charges, and gives any maximum of the density on a bond between two like atoms of a non-metal or metalloid to those atoms.", "The values leave out spin–orbit coupling.", "The remaining notes are on the crystal's structure and ground state.", "The gap in r²SCAN+rVV10 is typically 20 to 30% too narrow, by our tests.", "With spin–orbit coupling a gap in r²SCAN+rVV10 is usually too narrow, so it needn't be nearer the real one than the gap without."], "values": {"mean_charges_e": {"Li": 0.89, "Cd": 0.64, "Te": -0.76, "I": -0.77}, "mean_basin_volumes_Å3": {"Li": 4.2, "Cd": 24.6, "Te": 48.9, "I": 57.3}}, "structure": {"cell": {"a": 4.589, "c": 22.259}, "sites": [["Li", "3a", 0, 0, 0], ["Cd", "3a", 0, 0, 0.4948], ["Te", "3a", 0, 0, 0.1233], ["I", "3a", 0, 0, 0.6276]], "relaxed_in": "r²SCAN+rVV10", "starting_structure": "a calculated one from the Alexandria database"}, "ground_state": {"method": "r²SCAN+rVV10", "program": "our DFT code", "energy_above_hull_meV_per_atom": 52, "magnetic_order": "none"}, "run_times": {"this_property": ["Our DFT code, r²SCAN+rVV10 single point with Bader charges (4 atoms, 256 k-points): 18 s on 4 vCPUs (Intel Xeon)."]}}